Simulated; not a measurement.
{"formula": "Ba6BiSe2I3", "space_group": "C2/m", "property": "plasma frequency and Fermi velocity", "method": {"name": "r²SCAN+rVV10", "program": "The DFT code and BoltzTraP2 26.3.1", "known_error": "In our tests on 28 metals, its plasma frequencies missed the measured ones by 13% in the median and were mostly too high, most of all in the magnets Fe and FeSn, at 1.7 and 2.6 times the measured."}, "notes": ["BoltzTraP2 interpolated the bands from 950 irreducible k-points. The sums over the Fermi surface are at 300 K, without spin–orbit coupling. The plasma frequency is Drude's, unscreened. All electrons are taken to have one mean free path λ, which isn't calculated. Correlations that make electrons heavier are left out."], "values": {"plasma_frequency_eV": 2.89, "rms_fermi_velocity_1e5_m_per_s": 5.91, "resistivity_times_mean_free_path_1e-16_ohm_m2": 35.6, "lowest_plasma_frequency_eV": 2.78, "highest_plasma_frequency_eV": 2.95, "resistivity_times_mean_free_path_along_best_axis_1e-16_ohm_m2": 34.6, "resistivity_times_mean_free_path_along_worst_axis_1e-16_ohm_m2": 37.4}, "structure": {"cell": {"a": 8.368, "b": 14.496, "c": 8.536, "beta": 109.08}, "sites": [["Ba", "4i", 0.2715, 0, 0.7802], ["Ba", "8j", 0.2464, 0.1721, 0.2225], ["Bi", "2a", 0, 0, 0], ["Se", "4g", 0, 0.3328, 0], ["I", "2d", 0, 0.5, 0.5], ["I", "4h", 0, 0.162, 0.5]], "relaxed_in": "r²SCAN+rVV10", "starting_structure": "a calculated one from the Alexandria database"}, "ground_state": {"method": "r²SCAN+rVV10", "program": "dft", "energy_above_hull_meV_per_atom": 1, "magnetic_order": "none"}, "notes_on_the_results": {"notes": ["The plasma frequency is 2.95 eV at 16° from a, 2.93 along b and 2.78 at 16° from the normal to the ab plane, with a root mean square of 2.89. On their own k-mesh, these sums have 0.37 states per eV and atom at the Fermi level.", "The resistivity times λ is 34.6 × 10⁻¹⁶ Ω m² along b, 34.8 at 18° from a and 37.4 at 18° from the normal to the ab plane, with a harmonic mean of 35.6."]}, "run_times": {"this_property": ["r²SCAN+rVV10 single point with band energies, 7 runs (12 atoms, 96 k-points): from 29 s (bands at 55 k-points) to 3.1 min (bands at 950 k-points) on 16 vCPUs (Intel Xeon), summing to 8.8 min.", "BoltzTraP2, band interpolation and Boltzmann transport, 4 runs (12 atoms): from 2 s (5 bands, 55 irreducible k-points) to 5 s (5 bands, 950 irreducible k-points) on 4 vCPUs (AMD EPYC), summing to 12 s.", "Together these used 2.4 vCPU-hours."]}}